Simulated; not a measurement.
{"formula": "Ti3Rh4Al8", "space_group": "Fm-3m", "property": "magnetic ground state among collinear orders", "method": {"name": "r²SCAN", "program": "dft", "known_error": "On metals with no moment on V to Ni or in an f shell in our tests, it told rightly whether a magnet has a net moment or is an antiferromagnet in 4 of 7, gave moments to 7 of 18 that have no magnetic order, and made weak magnets' moments several times too large. Its competing phases and elements may have used any of our builds. Put on one zero, their energies agreed within 0.13 meV per atom in nine of ten, but about one magnetic run in fifty ended in another state."}, "notes": ["The moments are spins alone, and a site's is that within a sphere whose radius is about 0.4 of its atom's shortest bond.", "A label such as Rh3 counts that element's sites, in the structure's order."], "caution": "Some of these results are doubtful; see the notes after them.", "values": {"magnetic_order": "antiferromagnetic", "kind_of_order_is_decided_in_this_method": false, "net_moment_μB_per_formula_unit": 0.0, "site_moments_μB": {"Ti": [0.35, -0.35, 0.21, -0.21], "Rh3": [0.04, -0.04, 0.0]}, "list_of_orders": [{"order": "the ground state's order (spins opposed in 2/3 of the Ti–Ti pairs at 3.58 Å and none at 4.97 Å)", "energy_meV_per_magnetic_atom": -5.1}, {"order": "spins opposed in 2/3 of the Ti–Ti pairs at 3.58 Å and 2/3 at 4.97 Å", "energy_meV_per_magnetic_atom": -1.4}, {"order": "no moments", "energy_meV_per_magnetic_atom": 0}]}, "structure": {"cell": {"a": 12.094}, "sites": [["Ti", "24e", 0.2094, 0, 0], ["Rh", "4a", 0, 0, 0], ["Rh", "4b", 0.5, 0.5, 0.5], ["Rh", "24d", 0, 0.25, 0.25], ["Al", "32f", 0.1571, 0.1571, 0.1571], ["Al", "32f", 0.3788, 0.3788, 0.3788]], "relaxed_in": "r²SCAN", "starting_structure": "a calculated one from the Alexandria database"}, "ground_state": {"method": "r²SCAN", "program": "dft", "energy_above_hull_meV_per_atom": 22}, "notes_on_the_results": {"notes": ["By their coarse meshes of k-points, the list's energies can be several meV off.", "The magnetic order is undecided, since the lowest states are too close to rank with confidence. The values are for one of them. Spins are opposed in 2/3 of the Ti–Ti pairs at 3.58 Å and in none at 4.97 Å. The spins form alternating (100) layers, 1.0 to 2.5 Å apart. Only some starts reach its moments, and DFT often gives such a metal moments that the real one lacks, so this one's may not be real.", "This is the lowest state found from 12 collinear starts. The list's distances and energies, per Ti, are from rougher runs with fewer k-points, on the structure relaxed from parallel spins. With the full k-points, and relaxed only where that promised a gain, this state lies 2.5 meV per Ti below the state without moments. Relaxing this order promised next to no gain, so its structure is the one to which the parallel start relaxed."]}}